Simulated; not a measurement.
{"property": "core-level binding energies and their shifts (XPS)", "surface": "Mo(110), with half a layer of O in threefold hollows (2×1)", "species": "GaEt3 (triethylgallium), adsorbed whole. Its Ga is bonded to 1 O of the surface.", "structure_from": "r²SCAN+rVV10 in our DFT code relaxed it, after a search with a learned potential. It's the lowest structure found in which the adsorbate stays whole, but the search also met a lower product of a reaction. In that functional it lies at -1.31 eV from the clean slab and the free adsorbate.", "series": ["Core levels after adsorption of GaEt3 on metals with adsorbed O, changing the metal, with its usual cover of O", "Core levels after adsorption of GaEt3 on the metals, nitrides and oxides that meet in selective deposition, changing the surface"], "slab": "The slab was cut from the bulk crystal, with 4 atomic layers. The lowest 2 are held at the bulk's places. Here its cell has 64 Mo, 8 O, Ga, 6 C and 15 H in all, on 1.12 nm², which makes 0.89 of the added species per nm². The pattern of O is borrowed from W(110).", "definition": "A binding energy is the energy that takes one electron out of that atom's core shell, with the other electrons relaxed and the nuclei held, as in the main line of an X-ray photoelectron spectrum (XPS). It counts from the Fermi level. For a shift from a gas, the clean face's work function is added. A shift is this line less the other, so that a positive one is a higher binding energy. Its initial-state part is the change in the depth of the shell's Kohn–Sham level without a hole, and its final-state part is the rest, which is negative where the hole is better screened. Satellites, multiplets and vibrations are left out.", "method": "Plane-wave PAW DFT in VASP 6.6.1, in r²SCAN, RPBE and PBEsol, all on that one structure, with a cutoff of 450 eV, real-space projectors, Gaussian smearing of 0.15 eV, a Γ-centred 3×3 mesh, and the Coulomb kernel cut off across the vacuum. The PAW files are Mo_sv, O, Ga_d, C and H. Each energy is the difference of two self-consistent total energies, with and without the hole (ΔSCF). The hole is spherical and has no spin, and the rest of the core is frozen. The runs have no spin. The electron goes to the Fermi level. Our own classical correction, for a charge and its mirror image with the calculated dipole, takes out the repulsion of the hole's periodic images. Charges are Bader's, from critic2, and count the hole's own. They're only a rough guide to a shift, since a hole makes its atom's basin swell, and the border between two atoms of one element moves easily. So a species' gain of Bader electrons overstates what the hole draws from the slab, most of all where its atom is bonded to the surface. A bond here is a distance within about 0.4 Å of the sum of two covalent radii.", "scale": "The calculation gives only differences, so each functional is made to match one measured line of each element, which no shift depends on: Ga 2p3/2 at 1116.4 eV from the Fermi level in gallium (as given by the X-Ray Data Booklet); C 1s at 290.84 eV in CH4 gas (as given by Wang and Chong, 2025); O 1s at 539.9 eV in H2O gas (as given by Ozaki et al., 2016); Mo 3d5/2 at 227.9 eV from the Fermi level in molybdenum (as given by the X-Ray Data Booklet).", "known_errors": "Our lab check was on faces of metals, clean and with atoms or small molecules. r²SCAN missed 19 measured shifts of the substrate's own top atoms by 0.07 eV on average, or 20% of their mean size (RPBE by 0.06 eV and PBEsol by 0.06 eV), and by 0.1 at most, and had the right sign in 15 of the 15 of 0.2 eV or more. It missed 34 binding energies by 0.20 eV on average, or 0.05% (RPBE by 0.26 eV and PBEsol by 0.27 eV), and by 0.7 at most. In a change of those from one species or surface to another it missed by 0.29 eV, or 23% of the changes' mean size. That met our own marks. It had no case like this one, with such a species on this sort of substrate, so these values' errors may be larger. The scale of Ga is set in a metallic crystal, and carries over to other materials less well. On such scales r²SCAN's binding energies of gases were off from measurements by -0.1 to +0.1 eV for Sn, -1.2 to -0.3 eV for Ti, -1.1 to -0.3 eV for Cr, +0.3 to +0.4 eV for Fe and +0.2 to +0.9 eV for Co (at most 0.3%), and no other element was tested. A distance between such a line and another element's has that error too, and shifts between like compounds should be surer. On the molecules by which we chose the PAW files, r²SCAN's shifts differed on average from those of all-electron PySCF, whose whole core relaxes, by 0.04 eV for Ga (2%; 4 molecules; 0.29 eV in the final-state part alone), 0.05 eV for C (1%; 10 molecules; 0.03 eV in the final-state part alone), 0.03 eV for O (2%; 8 molecules; 0.05 eV in the final-state part alone) and 0.17 eV for Mo (3%; 4 molecules; 0.04 eV in the final-state part alone). In tests on Al, Cu or Ru, a line moved by 0.02 eV on average and 0.07 at most with the holes twice as far apart, at the same coverage (6 holes, in PBEsol); by 0.01 eV on average and 0.02 at most with a finer k-mesh (6 holes, in PBEsol); by 0.04 eV on average and 0.14 at most with a cutoff of 600 eV and exact projectors (6 holes, in r²SCAN). At the top of a tall species the holes' distance moved one by 0.11 eV. No thicker slab of a metal was tested. No shift of a surface species from a free molecule was checked against measurements, and such a one also has the error of the face's vacuum level. The lines are for this coverage, and include the field of the species in the other cells. In three PBEsol tests outside metals, a quarter of the coverage moved a line by 0.14 to 0.37 eV, or 14 to 27% of the species' change to the vacuum level. A line also depends on its structure: bonds 0.02 Å shorter moved one molecule's Hf 4f by 0.22 eV.", "substrate": {"about": "Its own lines are of a hole in a supercell of 64 atoms of the bulk crystal, at the slab's calculated lattice. The scales' crystals have lattices of their own, so even a pure metal's line can differ a little from the one that sets its scale.", "binding_energy_eV": {"Mo 3d5/2": {"r²SCAN": 227.9, "RPBE": 227.9, "PBEsol": 227.9}}, "clean_face's_work_function_eV": {"r²SCAN": 5.09, "RPBE": 4.9, "PBEsol": 5.16}, "work_function_with_the_species_in_r²SCAN_eV": 4.81}, "lines": [{"line": "Ga 2p3/2", "atom": "Ga1", "which_is": "Ga in GaEt3, bonded to 3 C, and to O of the surface", "atoms_like_it_with_itself": 1, "bond_lengths_ang": {"C": [1.99, 1.99, 2.01], "surface O": [2.16]}, "height_over_the_clean_face's_outermost_heavy_atom_ang": 2.2, "binding_energy_eV": {"r²SCAN": 1115.83, "RPBE": 1115.79, "PBEsol": 1115.7}, "shifts": [{"from": "free GaEt3's Ga bonded to 3 C", "eV": {"r²SCAN": -1.84, "RPBE": -1.91, "PBEsol": -1.81}, "initial-state_part_in_r²SCAN_eV": 0.01, "final-state_part_in_r²SCAN_eV": -1.85}], "in_r²SCAN": {"bader_charge_without_and_with_the_hole_e": [1.3, 1.55], "species'_gain_of_bader_electrons_with_the_hole": 0.38, "correction_for_the_hole's_images_already_included_eV": -0.09}}, {"line": "C 1s", "atom": "C2", "which_is": "C in GaEt3, bonded to 2 H, C and Ga", "atoms_like_it_with_itself": 3, "bond_lengths_ang": {"H": [1.1, 1.1], "C": [1.52], "Ga": [1.99]}, "height_over_the_clean_face's_outermost_heavy_atom_ang": 2.5, "binding_energy_eV": {"r²SCAN": 283.02, "RPBE": 283.09, "PBEsol": 283.1}, "shifts": [{"from": "free GaEt3's C bonded to 2 H, C and Ga", "eV": {"r²SCAN": -1.37, "RPBE": -1.45, "PBEsol": -1.35}, "initial-state_part_in_r²SCAN_eV": 0.36, "final-state_part_in_r²SCAN_eV": -1.73}], "in_r²SCAN": {"bader_charge_without_and_with_the_hole_e": [-0.33, -1.16], "species'_gain_of_bader_electrons_with_the_hole": 0.31, "range_of_the_like_atoms'_initial-state_shifts_from_this_one_eV": [-0.17, 0.15], "correction_for_the_hole's_images_already_included_eV": -0.13}}, {"line": "C 1s", "atom": "C3", "which_is": "C in GaEt3, bonded to 3 H and C", "atoms_like_it_with_itself": 1, "bond_lengths_ang": {"H": [1.09, 1.09, 1.1], "C": [1.53]}, "height_over_the_clean_face's_outermost_heavy_atom_ang": 2.8, "binding_energy_eV": {"r²SCAN": 283.98, "RPBE": 284.05, "PBEsol": 283.95}, "shifts": [{"from": "free GaEt3's C bonded to 3 H and C", "eV": {"r²SCAN": -1.25, "RPBE": -1.32, "PBEsol": -1.24}, "initial-state_part_in_r²SCAN_eV": 0.35, "final-state_part_in_r²SCAN_eV": -1.6}], "in_r²SCAN": {"bader_charge_without_and_with_the_hole_e": [-0.02, -1.09], "species'_gain_of_bader_electrons_with_the_hole": 0.29, "correction_for_the_hole's_images_already_included_eV": -0.18}}, {"line": "C 1s", "atom": "C4", "which_is": "C in GaEt3, bonded to 3 H and C", "atoms_like_it_with_itself": 2, "bond_lengths_ang": {"H": [1.09, 1.09, 1.11], "C": [1.52]}, "height_over_the_clean_face's_outermost_heavy_atom_ang": 2.2, "binding_energy_eV": {"r²SCAN": 283.79, "RPBE": 283.83, "PBEsol": 283.75}, "shifts": [{"from": "free GaEt3's C bonded to 3 H and C", "eV": {"r²SCAN": -1.43, "RPBE": -1.54, "PBEsol": -1.43}, "initial-state_part_in_r²SCAN_eV": 0.7, "final-state_part_in_r²SCAN_eV": -2.13}], "in_r²SCAN": {"bader_charge_without_and_with_the_hole_e": [0.01, -1.08], "species'_gain_of_bader_electrons_with_the_hole": 0.33, "range_of_the_like_atoms'_initial-state_shifts_from_this_one_eV": [0.0, 0.1], "correction_for_the_hole's_images_already_included_eV": -0.09}}, {"line": "O 1s", "atom": "O5", "which_is": "surface O bonded to 3 Mo, and to Ga of the species", "atoms_like_it_with_itself": 1, "bond_lengths_ang": {"Mo": [2.08, 2.08, 2.08], "species Ga": [2.16]}, "height_over_the_clean_face's_outermost_heavy_atom_ang": 0.1, "binding_energy_eV": {"r²SCAN": 530.47, "RPBE": 530.5, "PBEsol": 530.74}, "in_r²SCAN": {"bader_charge_without_and_with_the_hole_e": [-1.17, -0.8], "correction_for_the_hole's_images_already_included_eV": 0.0}}], "agreement_of_the_functionals": {"shifts_whose_sign_they_agree_on": 4, "shifts_whose_sign_they_disagree_on": 0, "their_mean_span": "0.10 eV, or 7% of the shifts' mean size"}, "clean_face's_top_atoms'_binding_energies_in_r²SCAN_eV": ["O bonded to 3 Mo, 0.0 Å deep: 530.12"], "structure": {"about": "In Å, with z along the outward normal. The atoms with lines are numbered, and the rest of the species and the slab's nearest atoms follow.", "cell_ang": [[10.891, 0.0, 0.0], [-3.63, 10.268, 0.0], [0.0, 0.0, 22.0]], "atoms": ["Ga1 0.00 0.00 0.00", "C2 1.96 0.02 0.33", "C3 -0.34 -2.91 0.60", "C4 2.59 1.39 0.07", "O5 0.26 0.31 -2.12", "C -2.49 1.61 0.03", "C -1.06 1.59 0.54", "H -3.01 2.55 0.21", "H -2.53 1.44 -1.07", "H -3.09 0.80 0.44", "H -1.08 1.58 1.64", "H -0.54 2.51 0.26", "C -1.04 -1.72 -0.06", "H -0.17 -2.72 1.66", "H -0.93 -3.83 0.53", "H 0.63 -3.10 0.15", "H -1.25 -1.96 -1.12", "H -2.03 -1.56 0.38", "H 2.32 1.78 -0.93", "H 2.24 2.14 0.78", "H 3.69 1.38 0.10", "H 2.14 -0.27 1.37", "H 2.44 -0.75 -0.29", "Mo -1.18 -0.54 -3.36", "Mo 1.69 -0.63 -3.29", "Mo 0.79 1.94 -3.29", "Mo -2.08 2.04 -3.33", "O -0.62 2.91 -2.18", "O 1.18 -2.26 -2.19", "Mo 3.37 2.04 -3.33", "Mo -0.25 -3.10 -3.36", "O 4.81 2.89 -2.17", "Mo -2.85 -3.20 -3.29", "O 5.70 0.31 -2.17", "Mo -4.67 1.94 -3.29", "O -4.28 -2.25 -2.17", "O 2.08 -4.82 -2.18", "Mo -3.76 -0.64 -3.29", "Mo -0.15 0.69 -5.49", "Mo 4.28 -0.52 -3.36"]}, "run_times": ["the ground state of a slab in VASP, in PBEsol and then RPBE and then r²SCAN (94 atoms): 3,008 s on 16 vCPUs (Intel Xeon).", "a core hole of a slab in VASP, in PBEsol and then RPBE and then r²SCAN, 5 runs (94 atoms): 2,278 to 4,817 s each on 16 vCPUs (AMD EPYC, Intel Xeon)."]}